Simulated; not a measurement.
{"formula": "MgSnN2", "space_group": "Pna2_1", "property": "point defect", "of": {"defect": "interstitial N"}, "method": {"name": "r²SCAN supercell at one k-point, searched from several starting structures in PBEsol, relaxed in VASP, given its energies by single points in our DFT code, corrected for its size, and set against HSE06's band edges", "program": "VASP 6.6.1 for the supercells' structures, with our DFT code for their energies, our DFT code for the band edges and the permittivity, and pydefect 0.10.1 for the correction", "known_error": "This sort of defect wasn't checked systematically, but donors' levels deeper than 0.1 eV were 0.4 eV from measured ones on average, and anion vacancies' 0.6 eV; formation energies were 0.5 eV off for Schottky and Frenkel pairs, nearly all in halides, and a like calculation of neutral oxygen vacancies was 0.8 eV off. All those tests but the oxygen vacancies' had VASP's energies for the supercells, and not our DFT code's. The cells weren't relaxed again in our DFT code, which would usually change the energies only slightly. A capture's relaxation and emission peak are more sensitive to that."}, "notes": ["Charges from +3 to −3 were calculated, in a supercell of 64 atoms whose images lie 10.6 Å apart. There, at one mean-value k-point, away from Γ, VASP relaxed 25 defect structures with PBEsol, and then, with r²SCAN, the best at each charge that the defect held. A relaxation stops, often at its first step in the second functional, once it is predicted to gain under 4 meV more in the first or 8 meV in the second, and that gain is counted. One that runs out of steps may have up to 50 meV left. The size correction (after Kumagai and Oba) uses a static permittivity of 8.8 to 10.4 by axis.", "The remaining notes are on the crystal's structure and ground state.", "The gap in r²SCAN is typically 20 to 30% too narrow, by our tests."], "caution": "Some of these results are doubtful; see the notes after them.", "structure": {"cell": {"a": 5.913, "b": 6.878, "c": 5.477}, "sites": [["Mg", "4a", 0.0831, 0.1246, 0], ["Sn", "4a", 0.0834, 0.6257, 0.0029], ["N", "4a", 0.0788, 0.6221, 0.382], ["N", "4a", 0.0852, 0.1276, 0.3843]], "relaxed_in": "r²SCAN", "starting_structure": "a calculated one from the Materials Project"}, "values": {"host_band_gap_eV": 2.27, "stable_charges": [3, 2, 1, 0], "further_charges_may_be_stable": true, "transition_levels": [{"charges": "+3/+2", "above_valence_band_eV": 0.11, "below_conduction_band_eV": 2.17}, {"charges": "+2/+1", "above_valence_band_eV": 0.67, "below_conduction_band_eV": 1.6}, {"charges": "+1/0", "above_valence_band_eV": 1.67, "below_conduction_band_eV": 0.6}], "formation_energy_with_fermi_level_at_valence_band_top_eV": {"+3": 1.22, "+2": 1.32, "+1": 1.99, "0": 3.66, "-1": 6.26}, "formation_energy_with_fermi_level_in_mid_gap_eV": 3.13, "growth_for_these_energies": {"chemical_potentials_from_elements_at_0_K_eV": {"N": -0.35}, "in_equilibrium_with": ["elemental Sn", "solid Mg₃N₂ from the Materials Project"]}, "unpaired_electrons": {"+3": 0, "+2": 1, "+1": 2, "0": 1}}, "ground_state": {"method": "r²SCAN", "program": "our DFT code", "energy_above_hull_meV_per_atom": 0, "magnetic_order": "none"}, "notes_on_the_results": {"notes": ["Aligned by the mean electrostatic potential, HSE06's valence-band top lies 0.54 eV below r²SCAN's, and its conduction-band bottom 0.13 eV above r²SCAN's, whose gap is 1.59 eV with the supercell's settings. These values leave out spin–orbit coupling, which hardly changes the ground state's gap. Unless it is said below, a deep level stays put while those edges move, so its depth changes by that edge's shift.", "The formation energies and levels are from single points in our DFT code with r²SCAN, at the same k-point, on the structures that VASP relaxed: the perfect cell's and the defect's at charges of +3, +2, +1, 0, −1, −2 and −3. The elements' energies are our DFT code's too, as the chemical potentials are. The structures, the spins, the orbitals that decide which states count and the relaxation that follows a capture are VASP's. So are r²SCAN's own gap and band edges above.", "No negative state was found to be stable in the gap (though the crossing (0/−1) lies only 0.33 eV inside the conduction band).", "At a charge of 0, with one unpaired electron and 87% of the atoms' spin on two N, it has 1 N at 1.37 Å, and one N atom has moved 0.8 Å away from it. At a charge of +1, with two unpaired electrons and 77% of the atoms' spin on two N, it has 1 N at 1.27 Å. At a charge of +2, with one unpaired electron and 51% of the atoms' spin on one N, it has 1 N at 1.19 Å. At a charge of +3, it has 1 N at 1.15 Å.", "By these energies the crystal can't form from N₂ at 1000 K and 1 bar (−1.03 eV for N), so the growth that needs the least of that gas is taken, whether or not it is the best. From its element at 0 K, whatever else that would form, it costs 0.35 eV less.", "No figures are given for its capture of an electron at a charge of +2, since its two charges' structures may be different orientations of the defect.", "That near the valence-band top, and at so high a charge, (+3/+2) may not lie in the gap at all, given the error of the correction for the cell's size. The search stops at a charge of +3, though the defect has more electrons to lose. So a level may be missing, and the formation energy too high where the Fermi level is low.", "With the Fermi level at the valence-band top, the formation energy is 10.84 eV at a charge of −2 and 14.33 eV at −3. By these runs those charges are never stable, and in a larger cell the defect may not keep them.", "The size correction reaches 2.0 eV, so the energy at a charge of +3 is less sure. The level (+3/+2) lies inside r²SCAN's own valence band, and would leave the gap if it moved with that edge to HSE06's. Each charge's spin was chosen at a k-point that splits degenerate levels, and in PBEsol unless another came close there, so a higher one may be the true one. Only its likeliest places were calculated, so a lower one may have been missed. Only the nearest neighbours are listed, so longer bonds may be left out."]}, "run_times": {"this_property": ["Our DFT code, r²SCAN single point, 9 runs: from 25 s (16 atoms, 48 k-points) to 56 s (65 atoms, 1 k-point, spin-polarised, charged cell) on 4 vCPUs, summing to 5.8 min.", "Our DFT code, HSE06 single point (16 atoms, 54 k-points): 64 s on 16 vCPUs (Intel Xeon).", "Our DFT code, r²SCAN single point with band energies (16 atoms, 108 k-points, bands at 4 k-points): 27 s on 4 vCPUs (Intel Xeon Platinum 8488C).", "Our DFT code, r²SCAN DFPT Γ-point phonons, permittivity and Born charges with their ground state (16 atoms, 72 k-points, 294-point k-mesh for the density and further k-points of its own for the field's response): 64 s on 16 vCPUs (AMD EPYC).", "pydefect, finite-size charge corrections, 33 runs: 2 to 3 s each on 4 vCPUs (AMD EPYC), summing to 80 s.", "Its runs, timed or not, include those on the perfect crystal, and any on an element, but not those behind its hull of competing phases."]}}